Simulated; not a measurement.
{"property": "formation energy and charge levels of a defect in a 2D semiconductor or insulator", "host": "monolayer GaSe (GaSe type)", "formula": "GaSe", "defect": "an adatom of In", "symbol": "In_ad", "series": ["Adatoms on monolayer GaSe, with what is put in changing", "Monolayers with In as an adatom, with the host changing"], "method": "Plane-wave PAW DFT in our DFT code, on a free-standing monolayer that repeats only in its plane, with no symmetry and no vibrations. r²SCAN+rVV10 made 78 rough relaxations in a cell of 48 sites at one k-point, from different sites, remade bonds, random moves and net spins, and from the lowest neutral shapes among 120 relaxations in the learned potential PET-MAD and in another. r²SCAN+rVV10 relaxed the lowest few at each charge in the main cell of 144 sites at Γ, and HSE06, which has no dispersion here, relaxed the lowest few of those, and each charge's shape at the next. r²SCAN+rVV10 also tried HSE06's lowest. rev-vdW-DF2 relaxed only r²SCAN+rVV10's lowest, or failing that HSE06's. Each of these three functionals has its own lattice, which is held. Forces were brought under 0.025 eV/Å. The charges from −2 to +2 were tried. The screened hybrid is a single point on HSE06's structure. It is r²SCAN with a share of exact exchange that follows the sheet's calculated screening, from 13% at short range to 100% at long range. Spin–orbit coupling is only in the values that name it, which are single points with any moment along the normal. Each listed charge's lowest state in the main cell was tested by our DFT code's search for lower electronic states. A charged cell is corrected to a lone defect by our own form of the dielectric-slab correction (after Komsa and others, Phys. Rev. X 4, 031044), with r²SCAN+rVV10's static polarisabilities and the far atoms' potentials.", "lab_check_and_known_error": "This kind missed its lab check for levels, sites and ionisation energies, and passed it for the type of doping. The levels were measured by tunnelling in Mo and W dichalcogenides on substrates, while these sheets are free, and are themselves uncertain by 0.1 to 0.35 eV. With spin–orbit shifts added, HSE06's one-electron levels missed 21 measured depths by 0.30 eV on average (14% of the gap, against a mark of 10%), mostly by being shallower, and ordered 87% of clearly different pairs rightly. Its charge transition levels missed 12 by 0.29 eV (15%), the screened hybrid's by 0.27 (14%), and both ordered only 55% rightly. HSE06 had the measured type of doping in 24 of 26 cases, and the site, shape or spin in 10 of 14, some of them measured on thicker crystals, and two hosts' ionisation energies missed by 3% on average. Before doubtful measurements were set aside those were 25 of 29, 10 of 15 and, for three hosts, 6%. No formation energy was checked against a measurement. In r²SCAN+rVV10, and mostly in Mo and W dichalcogenides, a cell about twice as large moved formation energies and levels by 0.02 eV on average (under 1% of the mean energy or gap), though a shallow carrier's can move by 0.2. In that functional VASP repeated 49 formation energies to 0.02 eV on average (0.7% of their mean size), and 99 levels to under 0.01 eV (0.3% of the gap). In 59 cases from across this kind, a search with three times the starts found an HSE06 state that was over 0.1 eV lower (4% of a typical gap) at 10 of 195 charges, by up to 0.85 eV, though at none in a Mo or W dichalcogenide.", "definitions": "A defect counts as named while its guests stay near their sites and no other atom leaves its own by most of a bond. Other defects of the same atoms, such as swaps, weren't searched in full. Charge transition levels are thermodynamic, between the lowest shapes and spins found at each charge, and include the weakly screened energy of charging a sheet in vacuum. Of the band gaps, only the screened hybrid's and G₀W₀'s have that energy too, so a level just beyond another method's edge (a negative depth) can be inside a free sheet's gap. The screened hybrid's depths can be a few tenths of an eV too large, as its gap is mostly wider than G₀W₀'s and lacks spin–orbit coupling. A substrate or a dielectric would narrow the gap, and make donors and acceptors shallower. A carrier spreads over the cell if its mean weight on the outer half of the atoms is over 60% of that on all. A charge that is only such a carrier isn't counted, and a method that doesn't hold a charge has no value for its levels. A defect that is positive at mid-gap acts as a donor, and one that is negative as an acceptor, while a neutral one may still be a deep trap. There two charges are given where a level lies within 0.1 eV, and a neutral defect's spread carrier counts as given up. The screening length is 2π times the in-plane polarisability. One-electron levels are Kohn–Sham eigenvalues above that method's valence band, aligned by the far atoms with no charge correction. They're among the ten bands on either side of the last filled one, less those that spread over the cell. Without spin or spin–orbit coupling each holds two electrons. HSE06's solid reservoirs have r²SCAN+rVV10's cells, which are scaled to its own minimum unless they hold layers, chains or molecules. In a limit that is rich in one of the host's elements, the monolayer sets the other's, and no further compound is considered. A method in which the monolayer is unstable against its elements has no such limits. Heights count from the bent sheet, and nearest atoms are in Å from the defect's middle, with z along the normal. Moments are Hirshfeld's. A small v is a vacancy.", "notes": ["At the charge +2, r²SCAN+rVV10 didn't hold a further hole at the defect.", "In r²SCAN+rVV10 the level to the charge -2 lies well inside the conduction band, and isn't listed."], "host_values": {"lattice_constants_Å": {"HSE06": [3.776], "r²SCAN+rVV10": [3.751], "rev-vdW-DF2": [3.793]}, "bonds_in_HSE06_Å": {"Ga–Ga": [2.46], "Ga–Se": [2.47]}, "band_gap_eV": {"HSE06": 2.85, "screened hybrid": 3.74, "r²SCAN+rVV10": 2.59, "rev-vdW-DF2": 1.86, "r²SCAN+rVV10 with spin–orbit coupling": 2.57, "G₀W₀ from r²SCAN, on HSE06's structure": 3.68}, "valence_band_from_the_vacuum_eV": {"HSE06": -6.31, "screened hybrid": -6.79, "r²SCAN+rVV10": -6.08, "rev-vdW-DF2": -6.02, "r²SCAN+rVV10 with spin–orbit coupling": -6.06}, "static_screening_length_in_r²SCAN+rVV10_Å": 37.5, "carriers_trapped_by_the_perfect_sheet": {"about": "In the same cells and methods, the sheet with no defect was searched for a pair of holes or of electrons that traps itself, from joined atoms and broken bonds, and in HSE06 for a single carrier, from a few distortions. A positive depth means that they are lower trapped than in the band, and a negative one that the state is metastable. No barrier to trapping was calculated, and none of this was checked against a measurement.", "states": [{"carriers": "two electrons", "structure_in_HSE06": "One Ga lies 0.44 Å inwards and 0.91 Å sideways from a site of Ga, with 2 Ga at 2.42 and 2.65 Å and 2 Se at 2.49 Å. From it, that site's other neighbours are 1 Se at 3.48 Å. One Ga lies 0.45 Å inwards and 0.92 Å sideways from a site of Ga, with 2 Ga at 2.42 and 2.65 Å and 2 Se at 2.48 and 2.50 Å. From it, that site's other neighbours are 1 Se at 3.50 Å. Those two sites are 4.51 Å apart.", "transition": "(0/-2)", "below_the_conduction_band_eV": {"HSE06": -0.55, "screened hybrid": -0.11, "r²SCAN+rVV10": -0.57}}, {"carriers": "a hole", "structure_in_HSE06": "No bond is made or broken. The largest moment is 0.08 μB, on Se.", "transition": "(+1/0)", "above_the_valence_band_eV": {"HSE06": -0.27, "screened hybrid": 0.17}}, {"carriers": "two holes", "structure_in_HSE06": "Of the host's atoms, these have drawn apart: Ga–Ga from 2.46 to 4.26 Å.", "transition": "(+2/0)", "above_the_valence_band_eV": {"HSE06": -0.57, "screened hybrid": -0.21, "r²SCAN+rVV10": -0.91}}]}, "formation_energy_eV_per_formula_unit": {"HSE06": -1.42, "r²SCAN+rVV10": -1.26, "rev-vdW-DF2": -1.06}}, "formation_energy_when_neutral_eV": {"caution": "Some of these results are doubtful; see the notes after them.", "from solid In (I4/mmm)": {"HSE06": 1.75, "r²SCAN+rVV10": 1.81, "rev-vdW-DF2": 1.3}, "notes_on_the_results": {"caution": ["In rev-vdW-DF2 a carrier spreads over the cell, unlike in HSE06."]}}, "energy_released_as_the_free_neutral_atom_joins_the_sheet_eV": {"HSE06": 0.56, "r²SCAN+rVV10": 0.83, "rev-vdW-DF2": 1.13}, "charge_with_the_Fermi_level_at_mid_gap": {"HSE06": "+1", "screened hybrid": "+1", "r²SCAN+rVV10": "+1", "rev-vdW-DF2": "+1"}, "charges_stable_within_the_gap": {"HSE06": [1, 0, -1], "screened hybrid": [1, 0, -1]}, "charge_transition_levels": [{"transition": "(+1/0)", "caution": "Some of these results are doubtful; see the notes after them.", "from_the_vacuum_eV": {"HSE06": -4.06, "screened hybrid": -4.1, "r²SCAN+rVV10": -4.13, "rev-vdW-DF2": -4.51, "r²SCAN+rVV10 with spin–orbit coupling": -4.14}, "above_the_valence_band_eV": {"HSE06": 2.25, "screened hybrid": 2.69, "r²SCAN+rVV10": 1.95, "rev-vdW-DF2": 1.51, "r²SCAN+rVV10 with spin–orbit coupling": 1.92}, "below_the_conduction_band_eV": {"HSE06": 0.6, "screened hybrid": 1.04, "r²SCAN+rVV10": 0.64, "rev-vdW-DF2": 0.35, "r²SCAN+rVV10 with spin–orbit coupling": 0.65}, "notes_on_the_results": {"caution": ["In rev-vdW-DF2 a carrier spreads over the cell, unlike in HSE06."]}}, {"transition": "(0/-1)", "caution": "Some of these results are doubtful; see the notes after them.", "from_the_vacuum_eV": {"HSE06": -3.99, "screened hybrid": -4.07, "r²SCAN+rVV10": -3.99, "rev-vdW-DF2": -3.98, "r²SCAN+rVV10 with spin–orbit coupling": -3.99}, "above_the_valence_band_eV": {"HSE06": 2.32, "screened hybrid": 2.72, "r²SCAN+rVV10": 2.1, "rev-vdW-DF2": 2.03, "r²SCAN+rVV10 with spin–orbit coupling": 2.07}, "below_the_conduction_band_eV": {"HSE06": 0.53, "screened hybrid": 1.01, "r²SCAN+rVV10": 0.49, "rev-vdW-DF2": -0.17, "r²SCAN+rVV10 with spin–orbit coupling": 0.5}, "notes_on_the_results": {"caution": ["In rev-vdW-DF2 a carrier spreads over the cell, unlike in HSE06."]}}], "agreement_of_the_methods": "HSE06, r²SCAN+rVV10 and rev-vdW-DF2 agree on the sign of the formation energy from the elements, and span 0.51 eV, or 28% of the largest. HSE06, screened hybrid, r²SCAN+rVV10 and rev-vdW-DF2 agree on its charge at mid-gap. From the vacuum, the 4 functionals' (+1/0) levels span 0.45 eV, or 16% of HSE06's gap. From the vacuum, the 4 functionals' (0/-1) levels span 0.09 eV, or 3% of HSE06's gap.", "states": [{"charge": 1, "method": "HSE06", "net_spin_μB": 0, "structure": "One In lies 2.31 Å beyond the sheet's outer plane of atoms, in line with a site of Ga along the normal, with 3 Se at 3.18 Å.", "Bader_charges_e": ["In +0.73"], "one_electron_levels_in_the_gap_eV": {"HSE06": ["2.76 (×2): empty, 44% on Ga, 35% on Se, 22% on In"], "r²SCAN+rVV10 with spin–orbit coupling": ["2.33 (×2): empty", "2.39 (×2): empty", "2.46 (×2): empty"]}, "charge_correction_eV": 0.85, "nearest_atoms": ["In 0.00 0.00 4.64", "Se 0.00 2.15 2.29", "Se 1.87 -1.08 2.29", "Se -1.87 -1.08 2.29", "Ga 0.00 0.00 1.06"], "next_states_found": [{"higher_by_eV": {"HSE06": 0.03}, "net_spin_μB": 0, "structure": "One In lies 2.29 Å beyond the sheet's outer plane of atoms, in a hollow, with 3 Se at 3.18 Å."}]}, {"charge": 0, "method": "HSE06", "net_spin_μB": 1, "structure": "One In lies 2.32 Å beyond the sheet's outer plane of atoms, in a hollow, with 3 Se at 3.14 Å.", "largest_moments_μB": ["In 0.21", "Ga 0.18", "Ga 0.10", "Se 0.08", "Se 0.05", "Se 0.05"], "Bader_charges_e": ["In +0.57"], "one_electron_levels_in_the_gap_eV": {"HSE06": ["2.23: up, filled, 45% on Ga, 35% on Se, 20% on In", "2.78: down, empty, 45% on Ga, 44% on Se, 11% on In"], "r²SCAN+rVV10 with spin–orbit coupling": ["2.07: filled", "2.44: empty", "2.51 (×3): empty", "2.54: empty"]}, "nearest_atoms": ["In 0.00 0.00 4.72", "Se 2.01 1.16 2.61", "Se -1.66 1.23 2.35", "Se 0.24 -2.06 2.35", "Ga -1.68 -0.97 1.21"], "next_states_found": [{"higher_by_eV": {"HSE06": 0.08}, "net_spin_μB": 1, "structure": "One In lies 2.36 Å beyond the sheet's outer plane of atoms, bridging two atoms, with 2 Se at 3.05 and 3.12 Å."}]}, {"charge": -1, "method": "HSE06", "net_spin_μB": 0, "structure": "One Ga lies 1.09 Å sideways from a site of Ga, with 2 Se at 2.46 and 2.53 Å and 2 Ga at 2.48 and 2.53 Å. From it, that site's other neighbours are 1 Se at 3.36 Å. One In lies 2.22 Å beyond the sheet's outer plane of atoms, bridging two atoms, with 2 Se at 2.89 and 2.93 Å. Of the host's atoms, these have drawn apart: Ga–Se from 2.47 to 3.44 Å. The sheet bends by 0.2 Å across the cell.", "Bader_charges_e": ["Ga +0.57", "In +0.57"], "one_electron_levels_in_the_gap_eV": {"HSE06": ["0.01: filled, 66% on Se, 31% on Ga", "0.11: filled, 64% on Se, 35% on Ga", "0.29: filled, 58% on Se, 25% on Ga, 17% on In", "1.12: filled, 56% on Ga, 38% on Se, 5% on In"], "r²SCAN+rVV10 with spin–orbit coupling": ["0.03 (×2): filled", "0.11 (×2): filled", "0.32 (×2): filled", "1.06 (×2): filled"]}, "charge_correction_eV": 0.7, "nearest_atoms": ["Ga 1.51 0.20 1.31", "In -1.51 -0.20 4.71", "Ga 0.91 -0.54 -0.98", "Se -1.00 -1.79 2.30", "Se 0.37 1.35 3.16", "Se 2.86 -1.63 2.42", "Ga 2.93 2.28 1.05", "Se -3.05 1.46 2.38", "Ga -0.97 2.47 1.49", "Ga 4.79 -0.67 1.26", "Ga 2.74 -3.83 1.30", "Se 4.86 1.51 2.39", "Ga -2.94 -0.77 1.28"]}], "run_times": ["r²SCAN+rVV10 single point in our DFT code (48 atoms): 17 s on 4 vCPUs (AMD EPYC).", "r²SCAN+rVV10 rough relaxations of the search, up to eight in turn, in our DFT code, 15 runs (49 atoms): 64 to 8,246 s each on 4 vCPUs (AMD EPYC 9755).", "relaxations with a learned potential, and not DFT (49 atoms): 7 s on one shared H100.", "relaxations with the learned potential PET-MAD, and not DFT (49 atoms): 86 s on 16 vCPUs (Intel Xeon).", "r²SCAN+rVV10 single point in our DFT code, 5 runs (144 to 145 atoms): 64 to 232 s each on 16 vCPUs (AMD EPYC, AMD EPYC 9755, Intel Xeon 6975P-C).", "r²SCAN+rVV10 relaxation in our DFT code, 11 runs (145 atoms): 174 to 2,433 s each on 16 vCPUs (AMD EPYC 9755, Intel Xeon 6975P-C).", "HSE06 single point in our DFT code (144 atoms): 14 s on one H200.", "HSE06 relaxation in our DFT code, 8 runs (145 atoms): 16 to 52 s each on one H100.", "HSE06 search for a lower electronic state in our DFT code, 5 runs (145 atoms): 46 to 59 s each on one H100.", "r²SCAN+rVV10 search for a lower electronic state in our DFT code, 4 runs (145 atoms): 359 to 663 s each on 16 vCPUs (Intel Xeon 6975P-C, Intel Xeon Platinum 8488C).", "screened hybrid single point in our DFT code (144 atoms): 48 s on one H200.", "screened hybrid single point with a search for a lower electronic state in our DFT code, 3 runs (145 atoms): 67 to 153 s each on one H100.", "rev-vdW-DF2 single point in our DFT code (144 atoms): 47 s on 16 vCPUs (AMD EPYC).", "rev-vdW-DF2 relaxation with a search for a lower electronic state in our DFT code, 3 runs (145 atoms): 136 to 510 s each on 16 vCPUs (Intel Xeon 6975P-C).", "r²SCAN+rVV10 spin–orbit single point in our DFT code (144 atoms): 16 s on one H200.", "r²SCAN+rVV10 spin–orbit single point with a search for a lower electronic state in our DFT code, 3 runs (145 atoms): 18 to 54 s each on one H100."]}